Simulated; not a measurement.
{"property": "capture of carriers at a defect's level", "host": "α-Al₂O₃", "formula": "Al2O3", "space_group": "R-3c", "defect": "Te on a site of O", "symbol": "Te_O", "level": "(+5/+4)", "series": ["Capture at the levels of Te_O in α-Al₂O₃", "Capture at the (+5/+4) level of Te_O in α-Al₂O₃, alone and with a neighbouring defect", "Capture at the (+5/+4) level of defects on a site of O in α-Al₂O₃", "Capture at the (+5/+4) level of Te on an anion's site, in several hosts"], "method": "Every value is calculated by DFT, and not measured, in our plane-wave PAW DFT code. Each is under its method's name: the screened hybrid HSE06; DD-r²SCAN, which is r²SCAN with a share of 1/ε∞ = 0.322 of unscreened exact exchange; the middle-range hybrid HISS; or plain r²SCAN, whose gap is too narrow. The cell has 190 sites, on r²SCAN's lattice, with one mean-value k-point and smooth cutoffs centred on 510 eV (HSE06 and HISS) and 540 eV (DD-r²SCAN and r²SCAN). Each charge's start came from a search of many sites, shapes and spins in r²SCAN and HSE06. HSE06 relaxed those starts. To find two states that a downhill path joins, one charge's structure is then given the other charge and relaxed. Each method relaxed both states at those spins, and followed each along the line through the minima, with closed shells kept unpolarised. Lower electronic states were searched for at both minima's structures, and not at the other points. The points take a looser SCF tolerance than the default, which moved a test's energy by under 0.2 meV. Where the carrier leaves its orbital on the defect, the difference of the two curves is extended as a straight line. Levels have Kumagai and Oba's correction (Phys. Rev. B 89, 195205), and count from that method's own band edges. The ions beyond the cell are added, as a second vibration that a point charge displaces, to the relaxation energies, Huang–Rhys factors, light, barriers and cross-sections. Cross-sections follow Alkauskas, Yan and Van de Walle (Phys. Rev. B 90, 075202), on each method's anharmonic curves. All take HSE06's electron–phonon coupling with the bands within 26 meV of the edge, uncorrected for the cell's charge, and a point charge's Sommerfeld factor at HSE06's harmonic mean mass. That analysis is by our own code. There is no spin–orbit coupling, dispersion term, vibrational entropy or narrowing of the gap by vibrations.", "lab_check": {"result": "This kind missed most of the marks that were set before it was compared with measurements. Only its levels passed. The figures are HSE06's, mostly for Si, Ge and GaN, and no gate oxide or silicon nitride was checked.", "levels": "Passed in HSE06 and DD-r²SCAN, and missed in the other two. 55 of 57 were found, and missed by 0.13 eV on average (10% of the gap), and by up to 0.67. DD-r²SCAN's missed by 0.13, HISS's by 0.18 and r²SCAN's by 0.28. Differences within a host missed by 0.14 eV, which is 90% of their mean size, though those over 0.2 eV had the right sign in 93% of pairs. The only three in oxides (Ga₂O₃ and ZnO) were all about 0.4 eV too shallow (34 to 71% of their depth). HSE06's gaps of GaN and AlN are 8% too narrow, and the other hybrids' 5 to 16% too wide. Oxides' gaps may be further off.", "relaxation_energies": "Missed. 20 were too large by 0.17 eV on average (53% of the measured mean), as an offset and not a factor, and the other hybrids' were larger still. In GaN about 0.07 eV of that comes from how the measured ones are defined. Changes within a host were good to 28%, and those over 0.1 eV had the right sign in 96% of pairs. Ten phonon energies were 37% too low, largely as they leave out the ions beyond the cell.", "light": "Missed. All 16 energies were too low, by 0.45 eV on average (17%; DD-r²SCAN's missed by 12% and HISS's by 11%) and by up to 1.3 in ZnO, though changes over 0.2 eV within a host all had the right sign. Ten widths in GaN were within 11% on average, but their order was unreliable.", "cross_sections": "Missed badly. 30 of 44 got a value. The 16 that release under three times their relaxation energy were off by a median factor of 10, and by up to 10⁵. The other 14 were off by a median factor of about 6,000, and by up to 10¹⁰ or more, nearly all too low, as were all 7 at attractive centres.", "barriers": "Missed. The cross-sections' own had a value for only 11, which missed by 0.02 eV on average, or as much as their size. Of the 16 classical barriers on the curves, 8 were under 0.1 eV, and the rest were 0.12 to 2.3 eV. So a high barrier or a small cross-section here doesn't show that the real capture is slow."}, "known_error": "A random sample, of 69 levels of 25 defects, was repeated in HSE06 in a cell about twice as large, at one k-point. In gaps over 2 eV the levels moved by 0.3% of the gap on average, the relaxation energies by 1.5% of their mean and the barriers by 5% of theirs. In narrower gaps those were 1.3%, 7% and 27%, the last mostly in a few cases. Cross-sections typically moved under twofold, but at worst by over 10⁵ (in Ge). By the later, fuller set of those repeats, about one in nine distances between the minima, and one in seven Huang–Rhys factors, moved by 10% or more. Searching 26 crossings in all coordinates changed their barriers by about 20% of their mean, and lowered 5 by over 0.1 eV. In a small cell, VASP's HSE06 repeated 172 sums of the two relaxation energies to 0.3% of their mean in the wider gaps, and to 0.5% in the narrower. In one more it ended in another electronic state, and was 55% higher. A barrier that rests on an extended curve is rough. Searching 47 defects again, with three times the random moves, found a state that was over 0.1 eV lower at 5 of their 154 stable charges (3%), all in oxides.", "definitions": "Q is the mass-weighted distance along the straight line from the higher charge's minimum (x = 0) to the lower's (x = 1). A charge's relaxation energy is its energy at the other's structure above its own minimum. Its phonon energy is from the cell's curvature along Q about that minimum, and its Huang–Rhys factor counts the phonons in its relaxation. A barrier on the curves is the least classical energy at which the two states meet, with the carrier at its band's edge. Tunnelling or a crossing off the line can make a real activation energy far lower, and a repulsive centre's field adds to it. Marcus's is (released − λ)²/4λ, for the mean relaxation energy λ, where the two are within twofold. A capture is inverted if it releases more than the final charge's relaxation energy. Light's energies are vertical ones, between the level and that band's edge. They're given where they lie in the gap and both charges keep the carrier on the defect, and don't show that it glows. A width is at half height, for a Gaussian. It takes one vibration along the line for all those in the cell, and so is narrower than they would give wherever soft and stiff ones both take part. A cross-section is for direct capture by many phonons alone, into one final structure, and is the coefficient over √(3kT/m), with the density-of-states mass. It leaves out capture through excited or hydrogen-like states, other vibrations, Auger capture and light, so a real one can be far larger. The carrier is taken to be in its band, though many oxides trap holes by themselves. A host's atom between the sites, with an empty site beside it, has sometimes just swung aside by about 1 Å, with its bonds whole. A small v is a vacancy.", "notes_with_values_in_HSE06_unless_they_name_another_method": ["Some of these results are doubtful; see the notes after them."], "band_gap_eV": {"HSE06": 8.11, "DD-r²SCAN": 10.15, "HISS": 9.45, "r²SCAN": 7.15}, "level_above_valence_band_eV": {"HSE06": 1.91, "DD-r²SCAN": 2.93, "HISS": 2.47, "r²SCAN": 1.23}, "distance_between_the_minima_u½Å": {"HSE06": 2.4, "DD-r²SCAN": 2.4, "HISS": 2.47, "r²SCAN": 2.39}, "longest_move_of_an_atom_Å": {"HSE06": 0.16, "DD-r²SCAN": 0.16, "HISS": 0.16, "r²SCAN": 0.16}, "part_of_each_relaxation_energy_from_ions_beyond_the_cell_eV": 0.39, "states": [{"charge": 5, "net_spin_μB": 1, "structure_in_HSE06": "One Al lies between the sites, with 6 O at 1.80 to 2.02 Å. One Al lies between the sites, with 6 O at 1.81 to 2.02 Å and 1 Te at 2.89 Å. One Te lies between the sites, with 2 O at 1.86 Å and 5 Al at 2.87 to 3.01 Å. A 6-fold site of Al is empty, 4.21 Å from the Al, 1.57 Å from the Al and 1.34 Å from the Te. A 6-fold site of Al is empty, 1.56 Å from the Al, 4.22 Å from the Al and 1.41 Å from the Te. A 4-fold site of O is empty, 3.24 Å from the Al, 3.25 Å from the Al and 1.08 Å from the Te.", "relaxation_energy_eV": {"HSE06": 1.3, "DD-r²SCAN": 1.39, "HISS": 1.4, "r²SCAN": 1.25}, "phonon_energy_meV": {"HSE06": 35, "DD-r²SCAN": 37, "HISS": 36, "r²SCAN": 34}, "Huang_Rhys_factor": {"HSE06": 30.0, "DD-r²SCAN": 31.0, "HISS": 32.0, "r²SCAN": 29.0}}, {"charge": 4, "net_spin_μB": 0, "structure_in_HSE06": "One Al lies between the sites, with 6 O at 1.80 to 2.06 Å. One Al lies between the sites, with 6 O at 1.82 to 2.15 Å and 1 Te at 2.60 Å. One Te lies between the sites, with 2 O at 1.89 to 1.90 Å and 4 Al at 2.60 to 2.97 Å. A 6-fold site of Al is empty, 4.18 Å from the Al, 1.44 Å from the Al and 1.19 Å from the Te. A 6-fold site of Al is empty, 1.53 Å from the Al, 4.09 Å from the Al and 1.57 Å from the Te. A 4-fold site of O is empty, 3.20 Å from the Al, 3.11 Å from the Al and 1.09 Å from the Te.", "relaxation_energy_eV": {"HSE06": 1.29, "DD-r²SCAN": 1.35, "HISS": 1.37, "r²SCAN": 1.26}, "phonon_energy_meV": {"HSE06": 40, "DD-r²SCAN": 41, "HISS": 41, "r²SCAN": 40}, "Huang_Rhys_factor": {"HSE06": 26.0, "DD-r²SCAN": 27.0, "HISS": 27.0, "r²SCAN": 25.0}}], "electron_capture": {"reaction": "Te_O(+5) + e⁻ → Te_O(+4)", "centre": "attractive", "energy_released_eV": {"HSE06": 6.2, "DD-r²SCAN": 7.22, "HISS": 6.98, "r²SCAN": 5.92}, "barrier_rests_on_an_extended_curve_in": "HSE06, DD-r²SCAN, HISS and r²SCAN", "barrier_on_the_curves_eV": {"HSE06": "over 2.5", "DD-r²SCAN": "over 2.5", "HISS": "over 2.5", "r²SCAN": "over 2.5"}, "Marcus's_barrier_eV": {"HSE06": "over 2.5", "DD-r²SCAN": "over 2.5", "HISS": "over 2.5", "r²SCAN": "over 2.5"}, "emitted_light_eV": {"HSE06": 4.91, "DD-r²SCAN": 5.87, "HISS": 5.61, "r²SCAN": 4.66}, "its_width_at_0_K_eV": {"HSE06": 0.62, "DD-r²SCAN": 0.63, "HISS": 0.63, "r²SCAN": 0.62}, "absorbed_light_that_frees_the_carrier_eV": {"HSE06": 7.51, "DD-r²SCAN": 8.61, "HISS": 8.38}, "doubts_on_the_cross_section": "In HSE06 the capture releases over three times its relaxation energy, where one vibration gives far too little, and other routes usually take over. An attractive centre often captures much faster through its hydrogen-like states.", "direct_multiphonon_cross_section_at_300_K_cm²": {"HSE06": "under 1e-24", "DD-r²SCAN": "under 1e-24", "HISS": "under 1e-24", "r²SCAN": "under 1e-24"}, "in_HSE06": {"coupling_eV_per_u½Å": 0.074, "coupling_taken_at": "Te_O(+4)", "Sommerfeld_factor_at_300_K": 50.0}}, "hole_capture": {"reaction": "Te_O(+4) + h⁺ → Te_O(+5)", "centre": "repulsive", "energy_released_eV": {"HSE06": 1.91, "DD-r²SCAN": 2.93, "HISS": 2.47, "r²SCAN": 1.23}, "barrier_on_the_curves_eV": {"HSE06": 0.08, "r²SCAN": 0.0}, "Marcus's_barrier_eV": {"HSE06": 0.07, "DD-r²SCAN": 0.44, "HISS": 0.21, "r²SCAN": 0.0}, "emitted_light_eV": {"HSE06": 0.61, "DD-r²SCAN": 1.54, "HISS": 1.07}, "its_width_at_0_K_eV": {"DD-r²SCAN": 0.67, "HISS": 0.67}, "absorbed_light_that_frees_the_carrier_eV": {"HSE06": 3.2, "DD-r²SCAN": 4.28, "HISS": 3.83, "r²SCAN": 2.49}, "doubts_on_the_cross_section": "A point charge overstates the repulsion of so heavy or weakly screened a carrier.", "direct_multiphonon_cross_section_at_300_K_cm²": {"HSE06": "under 1e-24", "DD-r²SCAN": "under 1e-24", "HISS": "under 1e-24", "r²SCAN": "under 1e-24"}, "in_HSE06": {"coupling_eV_per_u½Å": 0.0011, "coupling_taken_at": "Te_O(+5)", "Sommerfeld_factor_at_300_K": 6.4e-10}}, "agreement_between_methods": {"the_level_lies": {"in the gap's lower half": "HSE06, DD-r²SCAN, HISS and r²SCAN"}, "the_lower_barrier_on_the_curves_is": {"the hole's": "HSE06, DD-r²SCAN, HISS and r²SCAN"}, "the_electron's_capture_is": {"inverted": "HSE06, DD-r²SCAN, HISS and r²SCAN"}, "the_hole's_capture_is": {"inverted": "HSE06, DD-r²SCAN and HISS", "not inverted": "r²SCAN"}, "range_of_λ_among_the_hybrids_as_percent_of_its_mean": 6}, "atoms_in_HSE06": {"orbital_that_takes_the_carrier": "By Löwdin's projections at x = 0.5 and one k-point, which can make like atoms differ, it has 57% on Te1 (mostly p), 6% on O6 (mostly p), 6% on O4 (mostly p), 5% on O7 (mostly p) and 5% on O8 (mostly p), and 0% on the half of the atoms that is furthest from the defect.", "bonds_and_near_distances_that_change_most_Å_from_+5_to_+4": ["Al2–Te1 2.888 → 2.596", "Al2–O11 2.005 → 2.151", "O4–Al4 2.035 → 1.910", "Al1–Te1 2.951 → 3.074", "Al2–O9 1.996 → 2.092", "Al3–O6 1.980 → 1.891"], "columns": "atom | place at x = 0, in Å from the defect's middle | move to x = 1, in Å | moments at x = 0 and 1, in μB | Bader charges likewise", "nearest_atoms": ["Al1 | 0.31 -0.02 2.90 | -0.01 0.00 -0.03 | 0.02 0.00 | 2.57 2.57", "Al2 | 0.31 0.02 -2.89 | -0.03 0.01 0.13 | 0.02 0.00 | 2.57 2.56", "Te1 | -0.08 0.00 -0.03 | 0.00 -0.01 -0.16 | 0.52 0.00 | 1.72 1.10", "O1 | 1.98 -0.09 2.20 | 0.01 -0.01 0.03 | 0.01 0.00 | -1.71 -1.72", "O2 | 1.97 0.09 -2.19 | 0.04 0.01 -0.02 | 0.01 0.00 | -1.71 -1.72", "O3 | -0.46 1.47 2.19 | 0.01 0.04 0.05 | 0.05 0.00 | -1.69 -1.72", "O4 | -0.47 -1.47 -2.17 | -0.01 -0.11 -0.09 | 0.06 0.00 | -1.69 -1.71", "O5 | -0.63 -1.44 2.24 | 0.00 -0.01 0.05 | 0.06 0.00 | -1.70 -1.73", "O6 | -0.64 1.45 -2.23 | -0.06 0.09 -0.07 | 0.07 0.00 | -1.69 -1.72", "O7 | 1.13 -1.42 -0.02 | -0.03 -0.06 0.06 | 0.05 0.00 | -1.40 -1.44", "O8 | 1.14 1.40 0.05 | 0.02 -0.01 0.08 | 0.05 0.00 | -1.40 -1.44", "O9 | 1.00 1.35 -4.21 | 0.00 0.01 0.01 | 0.00 0.00 | -1.73 -1.73", "O10 | 1.00 -1.34 4.22 | 0.00 -0.01 0.02 | 0.00 0.00 | -1.73 -1.73", "O11 | 1.11 -1.27 -4.20 | 0.03 -0.02 -0.01 | 0.00 0.00 | -1.73 -1.73", "Al3 | -2.10 1.47 -3.56 | 0.01 0.02 -0.02 | 0.00 0.00 | 2.59 2.59", "Al4 | 0.27 -2.82 -3.51 | -0.01 0.00 -0.01 | 0.00 0.00 | 2.59 2.59"]}, "curves_in_HSE06": {"columns": "x | Q in u½Å | the cell's energy in eV above its own minimum, of Te_O(+5) | of Te_O(+4). Brackets mark a point that the curve leaves out, as one charge's electrons are changing their state there or before it, and a dash one that wasn't obtained.", "points": ["-1.72 | -4.13 | 2.625 | (5.444)", "-1.29 | -3.10 | 1.421 | 3.900", "-0.86 | -2.06 | 0.606 | 2.661", "-0.41 | -0.97 | 0.135 | 1.636", "0.00 | 0.00 | 0.000 | 0.896", "0.25 | 0.60 | 0.053 | 0.532", "0.50 | 1.20 | 0.216 | 0.250", "0.75 | 1.80 | 0.497 | 0.066", "1.00 | 2.40 | 0.906 | 0.000", "1.37 | 3.28 | 1.765 | 0.165", "1.70 | 4.06 | 2.800 | 0.625", "2.02 | 4.83 | 4.095 | 1.426", "2.33 | 5.59 | (5.639) | 2.628"]}, "host_crystal": {"primitive_cell_Å": ["-4.7596 0.0000 0.0000", "2.3798 -4.1219 0.0000", "-2.3798 1.3740 4.3321"], "supercell_matrix": [[-2, -3, -1], [0, 2, -1], [3, 0, -1]], "nearest_image_Å": 12.7, "means_over_directions_in_r²SCAN": {"optical_permittivity": 3.1, "static_permittivity": 10.1, "mean_longitudinal_optical_phonon_meV": 108}, "masses_of_one_band_and_valley_in_HSE06": {"electron": {"density_of_states": 0.38, "harmonic_mean": 0.38}, "hole": {"density_of_states": 2.1, "harmonic_mean": 0.9}}}, "notes_on_the_results": {"notes_with_values_in_HSE06_unless_they_name_another_method": ["In Te_O(+5), Te has left its site.", "This Te_O(+4) lies 0.05 eV above the lowest that was found at that charge. The level between the two charges' lowest states is at 1.86 eV from the valence band's edge.", "In Te_O(+4), Te has left its site.", "In HSE06, DD-r²SCAN, HISS and r²SCAN the charge correction of Te_O(+5) is large or fits poorly, so the level is less sure.", "In HSE06, DD-r²SCAN, HISS and r²SCAN the charge correction of Te_O(+4) is large or fits poorly, so the level is less sure."]}, "run_times": ["HSE06 relaxation and search for lower electronic states in our DFT code, 3 runs (190 atoms): 22 to 27 s each on one H100.", "HSE06 in our DFT code: both charges' relaxations, the points of both curves, and the searches for lower electronic states (190 atoms): 155 s on one H100.", "HSE06 relaxation of the perfect supercell, and band edges in the primitive cell, in our DFT code (190 atoms): 22 s on one H200.", "HSE06 electron–phonon couplings with the band edges in our DFT code (190 atoms): 122 s on one H100.", "DD-r²SCAN in our DFT code: both charges' relaxations, the points of both curves, and the searches for lower electronic states (190 atoms): 193 s on one H100.", "DD-r²SCAN relaxation of the perfect supercell, and band edges in the primitive cell, in our DFT code (190 atoms): 14 s on one H200.", "HISS in our DFT code: both charges' relaxations, the points of both curves, and the searches for lower electronic states (190 atoms): 187 s on one H100.", "HISS relaxation of the perfect supercell, and band edges in the primitive cell, in our DFT code (190 atoms): 28 s on one H200.", "r²SCAN in our DFT code: both charges' relaxations, the points of both curves, and the searches for lower electronic states (190 atoms): 582 s on 32 vCPUs (AMD EPYC 9755).", "r²SCAN relaxation of the perfect supercell, and band edges in the primitive cell, in our DFT code (190 atoms): 12 s on 32 vCPUs (AMD EPYC)."]}